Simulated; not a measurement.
{"formula": "MnIn2TiO6", "space_group": "R3", "property": "refractive index and optical absorption", "method": {"name": "r²SCAN+U by independent particles, moved to HSE06's gap, without excitons, local fields, phonons or spin–orbit coupling", "program": "dft", "known_error": "We have no test on magnets, and in our tests on 54 other crystals with direct gaps over 1.2 eV, it missed the refractive index measured below the gap by 3% on average."}, "notes": ["In a magnet one shift for all transitions is crude, and those within an ion's own shell, which colour many such crystals, are missing.", "Spin–orbit coupling, which is left out, may change the gap and this spectrum.", "The onsets share the error of HSE06's gap. In our tests on 44 magnetic insulators of 3d metals, HSE06 missed the measured gap, mostly an edge of absorption, by 0.7 eV on average, and was usually too wide.", "Coordinates of k are in the reciprocal axes of the conventional cell.", "The remaining notes are on the crystal's structure and ground state.", "In our tests on oxides of divalent Mn or Ni, the gap in r²SCAN with a U was mostly too narrow, by up to 1.8 eV.", "r²SCAN+U can choose the wrong magnetic order, or give one to a crystal that really has none."], "caution": "Some of these results are doubtful; see the notes after them.", "values": {"refractive_index_at_long_wavelengths": 2.14, "electronic_permittivity": 4.59, "refractive_index_at_589_nm": 2.23, "refractive_index_at_589_nm_by_polarisation": {"across c": 2.26, "along c": 2.18}, "birefringence_at_long_wavelengths": 0.069, "birefringence_at_589_nm": 0.079, "abbe_number": null, "onset_of_direct_absorption_at_1_per_μm_eV": 2.96, "onset_above_band_gap_eV": 0.44, "onset_of_direct_absorption_at_10_per_μm_eV": 3.41, "direct_absorption_at_589_nm_per_μm": 0, "efficiency_of_an_ideal_solar_cell_0.5_μm_thick_by_direct_absorption_percent": 4.0}, "structure": {"cell": {"a": 5.357, "c": 14.28}, "sites": [["Mn", "3a", 0, 0, 0], ["In", "3a", 0, 0, 0.2196], ["In", "3a", 0, 0, 0.7201], ["Ti", "3a", 0, 0, 0.5086], ["O", "9b", 0.0075, 0.7182, 0.6071], ["O", "9b", 0.0333, 0.3328, 0.1141]], "relaxed_in": "r²SCAN+U (U = 1.7 eV on Mn and 1.4 eV on Ti)", "starting_structure": "a calculated one from the Alexandria database"}, "ground_state": {"method": "r²SCAN+U", "program": "dft", "energy_above_hull_meV_per_atom": 54, "magnetic_order": "ferromagnetic", "kind_of_order_is_decided_in_this_method": false}, "notes_on_the_results": {"notes": ["Every transition is moved up by 0.89 eV, which makes the least direct gap 2.89 eV, as in HSE06. The band gap in HSE06 is 2.53 eV, and without phonons nothing is absorbed between the two.", "The transition across r²SCAN+U's least direct gap, at a point near k = (0, 0, 0.22), is weak: its Kane energy 2|p|²/m is 0.45 eV, as a mean over polarisations (0.68 across c and 0.00 along c). The first transition at that point whose mean Kane energy is 1 eV or more lies 1.26 eV higher.", "Some polarisation reaches 1 per μm at 2.94 eV, and at 3.24 eV all of them do, a spread of 0.30 eV. By axis, it is first reached at 2.94 eV across c and 3.24 eV along c.", "Up to 10 eV, the mean ε₂, smoothed by 0.1 eV, has peaks of 3.0 at 3.7 eV, 5.4 at 5.7 eV and 5.4 at 7.8 eV.", "The mean index rises by 0.0863 from 656 to 486 nm, for an Abbe number of 14.3, which doesn't count, since with phonons the crystal would absorb some of that light across its indirect gap.", "Sunlight (AM1.5G) offers 5.9 mA/cm² above the band gap of 2.53 eV, of which a film 500 nm thick on a mirror, with no reflection at its front, absorbs 2.0 by direct transitions. With only the radiative loss of a perfect absorber with that gap, a film's efficiency would be 4.0%. With so indirect a gap a real film also absorbs with a phonon's help, as silicon does, and could be far more efficient.", "The remaining notes are on the crystal's structure and ground state.", "The magnetic order is undecided, since the lowest states are too close to rank with confidence.", "The gap depends on the order: in r²SCAN+U and on the same k-points, another state, with opposed spins and no net moment, has a gap that is 0.29 eV wider."]}, "run_times": {"this_property": ["HSE06 single point with band energies (10 atoms, 4×4×4 k-mesh, bands at 2 k-points, spin-polarised): 41 s on 16 vCPUs (AMD EPYC).", "r²SCAN+U single point with independent-particle optics (10 atoms, 392 k-points, 85 bands, k·p interpolation between the k-points, spin-polarised): 46 s on 16 vCPUs (AMD EPYC).", "r²SCAN+U single point with independent-particle optics (10 atoms, 392 k-points, 1 k-point for the optics, 25 empty bands, spin-polarised): 28 s on 16 vCPUs (AMD EPYC).", "Together these used 31 vCPU-minutes."]}}